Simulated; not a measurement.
{"formula": "Sr2AlMoO6", "space_group": "I4/mmm", "property": "surface energy and band edges", "of": {"face": "(1 0 1)", "termination": "half a plane of Al, with SrO3 at 1.11 Å beneath it as cut"}, "method": {"name": "r²SCAN+U (U = 2.7 eV on Mo) on a slab, with HSE06 for the band edges that are marked so", "program": "dft", "known_error": "Magnets with a gap are untested, and on ten faces of other crystals ionisation energies were on average 0.8 eV too low in r²SCAN and 0.4 eV off in HSE06, and up to 1.7 and 1.1 too low. No slab in those tests had a U."}, "notes": ["Those differ slightly, which adds to the error of any difference between the runs, and can by itself fail a check.", "The slab was started in the crystal's magnetic order, and no other was tried at the face.", "The band edges are the crystal's own, and leave out the face's states in the gap.", "The moments are sizes, for each element's outermost atoms, however deep those lie. Each is within a sphere whose radius is about 0.4 of its atom's shortest bond, so a change in that bond at the face changes the value by that alone.", "The cut leaves half of one plane on each side, and a face that ends in a whole plane can have very different values.", "The cut breaks 23.1 Sr–O (2.73 to 2.77 Å) and 11.5 Al–O (1.91 Å) bonds per nm², for the two new faces together.", "The slab is bare and stoichiometric. A learned potential (PET-OMat) chose its cut and starting positions, from which r²SCAN+U relaxed it, with its middle held. A reconstruction may have been missed.", "The remaining notes are on the crystal's structure and ground state.", "The gap in r²SCAN+U may be too narrow, but a U on Mo or W can also open a gap in a crystal that is really a metal.", "r²SCAN+U can choose the wrong magnetic order, or give one to a crystal that really has none.", "A U can give moments to a compound with one d electron that really has none, as it does the metal SrVO₃, and VO₂, whose ions really pair."], "caution": "Some of these results are doubtful; see the notes after them.", "values": {"surface_energy_J_per_m2": 1.6, "ionisation_energy_eV": 4.36, "electron_affinity_eV": 3.53, "ionisation_energy_hse06_eV": 4.6, "electron_affinity_hse06_eV": 3.29, "gap_at_face_eV": 0.57, "filled_surface_states_above_valence_top_eV": 0.26, "tensile_surface_stress_averaged_over_directions_N_per_m": -1.2, "outer_atoms_move_out_from_slab_middle_A": {"Al": -0.29}, "moment_within_spheres_of_topmost_atoms_μB": {"Mo": {"least": 0.04, "greatest": 0.43}}, "their_moment_within_spheres_in_the_crystal_μB": {"Mo": 0.5}}, "structure": {"cell": {"a": 5.529, "c": 7.614}, "sites": [["Sr", "4d", 0, 0.5, 0.25], ["Al", "2a", 0, 0, 0], ["Mo", "2b", 0, 0, 0.5], ["O", "4e", 0, 0, 0.2507], ["O", "8h", 0.2439, 0.2439, 0]], "relaxed_in": "r²SCAN+U (U = 2.7 eV on Mo)", "starting_structure": "a calculated one from the Alexandria database", "slab": {"atoms": 100, "thickness_A": 22.4, "surface_cell": {"a": 5.46, "b": 9.54, "gamma": 90.9}}}, "ground_state": {"method": "r²SCAN+U", "program": "dft", "energy_above_hull_meV_per_atom": 0, "magnetic_order": "antiferromagnetic"}, "notes_on_the_results": {"notes": ["In HSE06 the crystal and the slab may have their open shells in different states, so its band edges are less sure.", "In the slab's middle, the orbitals that have a U started from the crystal's own filling. Near its faces they went on from a thinner slab's, which had started from that too. The free atoms were slightly shaken. Some or all of the outer Mo ions ended in another filling than the crystal's. The outer ions' other fillings weren't searched, and one may lie lower.", "The remaining notes are on the crystal's structure and ground state.", "The crystal's relaxation began in space group C2/m with 10 atoms in the primitive cell, and ended within 0.03 Å of the higher symmetry of space group I4/mmm.", "Against the structure on which the magnetic orders were first compared, the lowest one's relaxation shifts atoms by up to 0.06 Å."]}, "run_times": {"this_property": ["The learned potential PET-OMat, first guess at the structure, which DFT may not use (20 atoms): 9 s on 4 vCPUs (AMD EPYC).", "The learned potential PET-OMat, screening and relaxations of candidate slabs, 5 runs: from 48 s (at most 96 atoms, 1 face) to 12 min (at most 200 atoms, 5 faces) on 16 vCPUs, summing to 20 min.", "r²SCAN+U single point, 17 runs (spin-polarised): from 15 s (20 atoms, 180 k-points) to 38 min (100 atoms, 60 k-points, cell with vacuum) on 16 vCPUs, summing to 72 min.", "r²SCAN+U relaxation in a fixed cell, 10 runs (spin-polarised): from 61 s (20 atoms, 144 k-points, 6 steps) to 11 min (60 atoms, 25 k-points, cell with vacuum, 7 steps) on 16 vCPUs, summing to 46 min.", "r²SCAN+U single point with band energies, 5 runs (spin-polarised): from 9 s (20 atoms, 32 k-points, bands at 1 k-point) to 6.7 min (100 atoms, 18 k-points, bands at 22 k-points, cell with vacuum) on 16 vCPUs, summing to 15 min.", "HSE06 single point with band energies (20 atoms, 32 k-points, bands at 3 k-points, spin-polarised): 35 s on 16 vCPUs (AMD EPYC).", "PBEsol+U single point, 2 runs (20 atoms, 12 k-points, spin-polarised): 9 to 10 s each on 4 vCPUs (AMD EPYC).", "PBEsol+U search for the lowest filling of the orbitals (20 atoms, 12 k-points, spin-polarised, light settings): 35 s on 4 vCPUs (AMD EPYC).", "HSE06 single point with band energies (20 atoms, 32 k-points, bands at 3 k-points, spin-polarised): 3.5 min on 16 vCPUs (AMD EPYC).", "HSE06 single point, with its SCF unconverged, 2 runs (40 atoms, 9 k-points, spin-polarised, cell with vacuum): 2.4 to 12 min each on 16 vCPUs.", "HSE06 single point, 2 runs (spin-polarised, cell with vacuum): 24 min (40 atoms, 9 k-points) and 2.6 h (60 atoms, 6 k-points) on 16 vCPUs (Intel Xeon).", "r²SCAN+U single point (100 atoms, 16 k-points, spin-polarised, cell with vacuum): 14 min on 16 vCPUs (AMD EPYC).", "Together these used 98 vCPU-hours.", "These runs were for 5 cuts of its faces together."]}}